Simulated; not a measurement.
{"formula": "Rb2H4TeO6", "space_group": "C2/c", "property": "spin–orbit splittings at the band edges", "method": {"name": "r²SCAN with spin–orbit coupling", "program": "dft", "known_error": "In our tests on 11 semiconductors with no atom heavier than tellurium, r²SCAN's split-off energies were typically 5% under the measured ones (in Carrier and Wei, arXiv:cond-mat/0403409), while its gaps are usually too narrow, and its spin splittings have had only one test against measurement (Sakano et al., arXiv:1205.3005)."}, "notes": ["The bands, and so the gap, were made self-consistent with spin–orbit coupling, with no atom moved.", "The crystal has an inversion, which with time reversal keeps every level twofold, so no band's spins are split.", "Coordinates of k are in the reciprocal axes of the conventional cell.", "The remaining notes are on the crystal's structure and ground state.", "The gap in r²SCAN+rVV10 is typically 20 to 30% too narrow, by our tests."], "structure": {"cell": {"a": 6.844, "b": 11.719, "c": 9.011, "beta": 96.8}, "sites": [["Rb", "4e", 0, 0.1361, 0.25], ["Rb", "4e", 0, 0.8037, 0.25], ["H", "8f", 0.0434, 0.3722, 0.0261], ["H", "8f", 0.2136, 0.4549, 0.4823], ["Te", "4e", 0, 0.4795, 0.25], ["O", "8f", 0.0991, 0.3543, 0.1308], ["O", "8f", 0.1054, 0.4122, 0.6291], ["O", "8f", 0.2476, 0.0316, 0.6199]], "relaxed_in": "r²SCAN+rVV10", "starting_structure": "a guess, made by putting other elements into another crystal's structure, and relaxing or resizing it with learned potentials"}, "values": {"r²SCAN_gap_without_the_coupling_eV": 3.64, "r²SCAN_gap_with_the_coupling_eV": 3.64, "valence_top_at": "near k = (0, 0, 0.17)", "conduction_bottom_at": "Γ", "valence_spin_splitting_meV": 0, "valence_spin_splitting_coefficient_α_eV_Å": 0, "conduction_spin_splitting_meV": 0, "conduction_spin_splitting_coefficient_α_eV_Å": 0}, "ground_state": {"method": "r²SCAN+rVV10", "program": "dft", "energy_above_hull_meV_per_atom": 0, "magnetic_order": "none"}, "notes_on_the_results": {"notes": ["Without the coupling, neither edge is a threefold level that lies clear of the other bands, so no split-off energy is given."]}, "run_times": {"this_property": ["r²SCAN single point (26 atoms, 30 k-points): 14 s on 4 vCPUs (Intel Xeon).", "r²SCAN single point (26 atoms, 120 k-points): 10 s on 16 vCPUs (Intel Xeon).", "r²SCAN single point with band energies, 2 runs (26 atoms, 30 k-points): 4 s (bands at 23 k-points) and 8 s (bands at 47 k-points) on 16 vCPUs (AMD EPYC).", "r²SCAN+SOC single point with band energies (26 atoms, 30 k-points, with a search for the band edges over many further k-points): 29 s on 16 vCPUs (Intel Xeon).", "Together these used 15 vCPU-minutes."]}}